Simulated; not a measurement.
{"property": "migration barrier of a dopant or an impurity", "host": "TaC", "host_structure": "rock-salt", "guest": "Pt", "defect": "Pt on a site of Ta, paired with a vacancy of Ta", "definition": "The highest point of the lowest path that was found on which the guest can travel without end in at least one direction, counted from the defect's lowest form (a form is a relaxed local minimum). As for diffusion in equilibrium, the path needn't pass through that form, though a guest that starts there has to get out of it first. Only paths on which the vacancy stays within 4.5 Å of the guest's site count, so the path has any way that the vacancy needs round the guest as well as their exchange. At most one host atom may be on a site of another element, and it has to stay near the guest. It leaves out the energy to form the vacancy.", "method": "Plane-wave PAW DFT in our DFT code, on the host's r²SCAN lattice, with the supercell fixed and all atoms free. Forms were relaxed from many starts and joined by climbing-image elastic bands, in r²SCAN at 420 eV, in 128 sites with 2×2×2 k-points. In all it took 55 relaxations and 84 bands in r²SCAN. r²SCAN's barrier is from single points on the deciding structures, at 520 eV with 4×4×4 k-points. It has no spin polarisation. There is no zero-point, thermal, spin–orbit or added dispersion term.", "known_errors": "r²SCAN missed 10 measured activation energies of solutes in Cu and Al by 0.23 eV on average (at worst 0.56 too low). No other host was checked. The search can miss a lower form or path. A second one, with other random starts and twice the effort, moved 3 of 97 barriers by over 0.1 eV. VASP, on the same structures, came within 0.02 eV of 18 r²SCAN barriers of closed-shell defects in hosts with a gap, on average, and 0.11 at worst.", "doubts": ["Some of these results are doubtful; see the notes after them."], "migration_barrier_eV": {"r2SCAN": 4.07}, "r2SCAN_barrier_is_for_travel": "in all three dimensions", "directions": {"about": "These are r²SCAN's as relaxed, and those by extent count from form A. Directions and planes are in the conventional cell, and stand for their equivalents, which together may span more dimensions than one path does. All but the lowest had a lighter search, and so are upper bounds.", "r2SCAN_barriers_by_extent_of_travel_eV": {"in all three dimensions": 3.98}}, "path": {"about": "Structures and energies here are r²SCAN's as relaxed, before the final single points, and energies count from form A. A letter stands for all of a form's copies by symmetry, and a hop may be taken either way. Up to five of the lowest forms are listed, with those on the path. Other atoms than those named may lie well off their sites. A hop's end can differ from its form's energy, since with few k-points the copies do, and since nearly alike structures count as one form.", "forms": {"A": {"r2SCAN_energy_eV": 0.0, "is": "Pt on a site of Ta, with a site of Ta empty 4.5 Å from its own. Nearest to the guest are 6 C at 2.16 to 2.26 Å."}, "B": {"r2SCAN_energy_eV": 0.25, "is": "Pt 0.8 Å from a site of Ta, with a site of Ta empty 3.2 Å from its own. Nearest to the guest are 2 C at 1.96 Å and 1 C at 2.41 Å."}, "C": {"r2SCAN_energy_eV": 0.84, "is": "Pt 0.9 Å from a site of Ta, with a site of Ta empty 4.5 Å from its own. Nearest to the guest are 2 C at 2.38 Å, 2 C at 2.58 Å and 4 Ta at 2.65 to 2.68 Å."}, "D": {"r2SCAN_energy_eV": 0.93, "is": "Pt between the sites, which leaves two sites empty, 2.2 Å apart, and a host atom on another element's site. Nearest to the guest are 1 C at 2.08 Å, 2 C at 2.41 to 2.42 Å and 1 Ta at 2.60 Å."}, "E": {"r2SCAN_energy_eV": 1.0, "is": "Pt between the sites, which leaves two sites empty, 2.2 Å apart, and a host atom on another element's site. Nearest to the guest are 1 C at 2.02 Å and 2 C at 2.39 to 2.49 Å."}, "F": {"r2SCAN_energy_eV": 1.01, "is": "Pt between the sites, which leaves two sites empty, 2.2 Å apart, and a host atom on another element's site. Nearest to the guest are 2 C at 2.03 to 2.19 Å."}, "G": {"r2SCAN_energy_eV": 1.56, "is": "Pt between the sites, which leaves two sites empty, 2.2 Å apart, and a host atom on another element's site. Nearest to the guest are 1 C at 2.21 Å, 2 Ta at 2.58 to 2.60 Å and 2 C at 2.70 to 2.72 Å."}, "H": {"r2SCAN_energy_eV": 1.6, "is": "Pt 0.4 Å from a site of Ta, with a site of C empty 2.2 Å from its own, and a host atom on another element's site. Nearest to the guest are 4 C at 2.17 to 2.29 Å and 1 C at 2.69 Å."}, "I": {"r2SCAN_energy_eV": 1.66, "is": "Pt 0.9 Å from a site of Ta, with a site of Ta empty 3.2 Å from its own. Nearest to the guest are 1 C at 1.87 Å and 1 C at 2.08 Å."}, "J": {"r2SCAN_energy_eV": 1.86, "is": "Pt between the sites, which leaves two sites empty, 2.2 Å apart, and a host atom on another element's site. Nearest to the guest are 1 C at 2.21 Å, 2 Ta at 2.57 to 2.59 Å and 3 C at 2.71 to 2.75 Å."}, "K": {"r2SCAN_energy_eV": 2.04, "is": "Pt between the sites, which leaves two sites empty, 2.2 Å apart, and a host atom on another element's site. Nearest to the guest are 1 C at 1.96 Å and 2 C at 2.39 to 2.40 Å."}, "L": {"r2SCAN_energy_eV": 2.32, "is": "Pt 0.8 Å from a site of Ta, with a site of Ta empty 4.5 Å from its own. Nearest to the guest are 2 C at 1.88 to 2.03 Å."}}, "hops": [{"hop": 1, "between": ["A", "C"], "largest_moves": "C by 2.1 Å and Pt by 0.9 Å", "r2SCAN_energies_along_it_eV": [0.0, 0.32, 1.85, 2.77, 2.32, 1.92, 1.61, 1.33, 0.84]}, {"hop": 2, "between": ["K", "C"], "largest_moves": "Pt by 2.4 Å", "r2SCAN_energies_along_it_eV": [2.04, 2.31, 3.03, 3.3, 3.17, 2.61, 1.65, 1.12, 0.91]}, {"hop": 3, "between": ["L", "K"], "largest_moves": "C by 1.3 Å and Pt by 0.7 Å", "r2SCAN_energies_along_it_eV": [2.32, 2.29, 2.63, 2.21, 2.09]}, {"hop": 4, "between": ["I", "L"], "largest_moves": "Ta by 3.2 Å", "r2SCAN_energies_along_it_eV": [1.67, 1.97, 2.93, 3.62, 3.82, 3.94, 3.98, 3.82, 3.22, 2.61, 2.32], "is_the_highest": true}, {"hop": 5, "between": ["E", "I"], "largest_moves": "C by 0.9 Å", "r2SCAN_energies_along_it_eV": [1.0, 1.33, 1.91, 1.73, 1.7]}, {"hop": 6, "between": ["H", "E"], "largest_moves": "C by 1.1 Å and Pt by 0.7 Å", "r2SCAN_energies_along_it_eV": [1.6, 2.01, 1.83, 1.7, 1.18, 1.0]}, {"hop": 7, "between": ["H", "J"], "largest_moves": "Pt by 1.1 Å", "r2SCAN_energies_along_it_eV": [1.6, 1.97, 2.35, 2.27, 2.0, 1.86]}, {"hop": 8, "between": ["J", "G"], "largest_moves": "C by 0.6 Å", "r2SCAN_energies_along_it_eV": [1.86, 1.89, 1.96, 1.76, 1.56]}, {"hop": 9, "between": ["G", "F"], "largest_moves": "C by 1.0 Å", "r2SCAN_energies_along_it_eV": [1.56, 1.58, 1.82, 1.22, 1.01]}, {"hop": 10, "between": ["B", "F"], "largest_moves": "C by 2.1 Å and Pt by 0.8 Å", "r2SCAN_energies_along_it_eV": [0.25, 0.63, 1.96, 2.68, 1.89, 1.52, 1.52, 1.01]}, {"hop": 11, "between": ["B", "B"], "largest_moves": "Pt by 1.5 Å", "r2SCAN_energies_along_it_eV": [0.25, 0.47, 0.76, 0.45, 0.29]}], "a_sequence_of_hops_that_repeats": [1, 2, 3, 4, 5, 6, 7, 8, 9, 10, 11, 10, 9, 8, 7, 6, 5, 4, 3, 2, 1], "at_the_highest_saddle": "Nearest to the guest are 2 C at 2.04 to 2.12 Å and 2 C at 2.42 to 2.46 Å."}, "r2SCAN_as_relaxed_by_sites_in_the_supercell_eV": {"128": 3.98}, "structures": {"about": "The cells are the host's r²SCAN ones. The atoms are those within 4.5 Å of the guest, in Å from it, as r²SCAN relaxed them. The saddle needn't lie beside the lowest form.", "space_group": "Fm-3m (225)", "conventional_cell_ang": [[4.462, 0.0, 0.0], [0.0, 4.462, 0.0], [0.0, 0.0, 4.462]], "supercell_ang": [[0.0, 8.924, 8.924], [8.924, 0.0, 8.924], [8.924, 8.924, 0.0]], "lowest_form": ["Pt 0.00 0.00 0.00", "C 0.00 -0.01 2.16", "C -2.23 -0.01 -0.02", "C 0.01 2.23 -0.02", "C 0.01 -2.24 -0.02", "C 2.24 -0.01 -0.02", "C 0.00 -0.01 -2.26", "Ta -2.23 -2.24 -0.01", "Ta -2.24 2.23 -0.02", "Ta 2.24 2.23 -0.02", "Ta 0.01 2.22 -2.26", "Ta 2.24 -2.25 -0.02", "Ta 0.00 2.19 2.29", "Ta -2.20 -0.01 2.29", "Ta -2.23 0.00 -2.26", "Ta 2.21 -0.01 2.29", "Ta 2.23 0.00 -2.26", "Ta 0.01 -2.21 2.29", "Ta 0.01 -2.24 -2.26", "C -2.22 2.22 2.21", "C 2.23 2.22 2.21", "C -2.22 -2.23 2.21", "C 2.23 -2.23 2.21", "C -2.23 2.23 -2.24", "C -2.22 -2.24 -2.24", "C 2.24 2.23 -2.24", "C 2.24 -2.24 -2.24"], "highest_saddle": ["Pt 0.00 0.00 0.00", "C -2.03 -0.24 0.01", "C 1.99 0.75 0.02", "C -0.35 0.76 -2.27", "C -0.35 0.76 2.31", "Ta 2.07 -1.61 0.02", "Ta -1.61 -2.21 0.00", "Ta -0.28 -1.46 -2.41", "Ta -0.30 -1.46 2.43", "C -2.74 0.88 0.01", "Ta 1.85 0.72 -2.20", "Ta 1.84 0.71 2.22", "C -0.36 3.02 0.01", "C 1.92 -1.50 -2.23", "C 1.91 -1.49 2.26", "Ta 1.83 2.99 0.02", "Ta -2.57 0.73 -2.31", "Ta -2.56 0.73 2.33", "C -2.52 -1.53 -2.15", "C -2.53 -1.52 2.17", "Ta -0.35 2.94 -2.17", "Ta -0.34 2.93 2.20", "Ta -2.52 3.03 0.00", "C 1.88 2.97 -2.22", "C 1.88 2.96 2.25", "C 1.93 -3.72 0.01", "Ta 4.16 0.76 0.01", "C -0.37 -3.67 -2.17", "C -0.37 -3.68 2.19", "C 4.14 -1.50 0.01"]}, "notes_on_the_results": {"doubts": ["The search reached its limit of time before it had tried every likely hop, so a lower path is likelier than usual.", "The lowest form has the vacancy as far from the guest as the definition allows, so they may repel, and be kept together only by the definition. r²SCAN's barrier counts from a separation of 4.5 Å, and leaves out any work to bring the vacancy there."]}, "warnings_in_any_run_including_those_set_aside": {"cutoff_below_recommended": "The cutoff of 420 eV is below the recommended 500 eV.", "neb_electronic_states": "The barrier may be based on energies from two different electronic states.", "neb_end_point": "The last end point has a residual force of 0.219 eV/Å, so the barrier from this end point is underestimated."}, "run_times": ["a stretch of the search, which is many r²SCAN relaxations and elastic bands, in our DFT code, 13 runs (127 atoms): 671 to 6,782 s each on 16 vCPUs (AMD EPYC).", "r²SCAN single point, at the higher cutoff and on the finer mesh, in our DFT code, 4 runs (127 atoms): 300 to 483 s each on 16 vCPUs (AMD EPYC)."]}